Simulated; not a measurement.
{"formula": "Mg2NiSi2", "space_group": "C2/m", "property": "optical response and colour of a metal", "method": {"name": "r²SCAN", "program": "dft", "known_error": "In our tests on 21 metals, its reflectance near 633 nm missed the measured one by 4 percentage points in the median, but by 19 to 28 in copper, TiN and AuAl₂, and in an earlier test by 38 in VN."}, "notes": ["The spectrum is that of independent particles, without local fields or spin–orbit coupling. The free electrons' damping isn't calculated, but taken as 0.1 eV. The transitions between bands are smeared by 0.1 eV, and their lifetimes, which would smooth peaks and dips, are left out.", "A reflectance is a flat surface's at normal incidence, and the colour is that of its mirror reflection in daylight. They and ε are means over polarisations. The film is free-standing and has that mean ε, and the sunlight is AM1.5G. The sphere is far smaller than the wavelength, and a value for a range is a mean over photon energy. The dip is the lowest clear local minimum from 390 to 750 nm, and its place is only rough.", "The lowest plasmon is taken as the first energy at which ε₁ rises through zero with an ε₂ under 2, or under 5 if that zero is sharp. The strongest peak of energy loss can lie far higher. Over 8 eV ε₁ often grazes zero, so the plasmon can be many eV wide, and another zero could have counted. Its energy hasn't been tested against measurement."], "values": {"unscreened_plasma_energy_of_free_electrons_eV": 4.79, "least_unscreened_plasma_energy_over_polarisations_eV": 3.89, "polarisation_of_plasmon_and_onset": "in the direction in which the crystal conducts best", "lowest_plasmon_eV": 16.42, "interband_onset_eV": null, "reflectance_percent": {"450 nm": 53, "550 nm": 44, "633 nm": 45, "650 nm": 46}, "permittivity_at_633_nm": {"ε1": 5.1, "ε2": 15}, "dip_in_reflectance": {"wavelength_nm": 580, "reflectance_percent": 43}, "interband_ε2": {"0.5 eV": 42, "0.75 eV": 31, "1 eV": 19, "1.25 eV": 17, "1.5 eV": 14, "2 eV": 15, "3 eV": 21, "5 eV": 8.2}, "colour_CIELAB": {"L*": 73, "a*": 1, "b*": -8, "C*": 8}, "sunlight_absorbed_by_an_opaque_piece_percent": 45, "daylight_through_a_10_nm_film_percent": 26, "width_of_hyperbolic_range_eV": 0.0, "absorption_of_a_small_sphere_in_water_um2_per_um3": {"400 to 700 nm": 12, "700 to 1350 nm": 7.2}, "mean_interband_ε2_from_800_to_2500_nm": 23}, "structure": {"cell": {"a": 9.496, "b": 4.009, "c": 9.356, "beta": 117.81}, "sites": [["Mg", "4i", 0.0018, 0, 0.3276], ["Mg", "4i", 0.1919, 0, 0.1077], ["Ni", "4i", 0.2755, 0, 0.641], ["Si", "4i", 0.3553, 0, 0.4397], ["Si", "4i", 0.4876, 0, 0.1204]], "relaxed_in": "r²SCAN", "starting_structure": "a calculated one from the Open Quantum Materials Database"}, "ground_state": {"method": "r²SCAN", "program": "dft", "energy_above_hull_meV_per_atom": 26, "magnetic_order": "none"}, "notes_on_the_results": {"notes": ["The free electrons' plasma energy is 4.79 eV (5.7 along b, 4.6 at 39° from a and 3.9 at 11° from c). The plasmon is given for light polarised in the direction in which the crystal conducts best. That polarisation's ε₁ first rises through zero at 1.95 eV, but with an ε₂ of 10 that is too damped to count as a plasmon. The lowest zero that is sharp, or has little loss, is the plasmon at 16.42 eV.", "Up to 8 eV, the mean ε₂ of the transitions between bands has a local peak of 22 at 2.7 eV. For light polarised in the direction in which the crystal conducts best, the ε₂ of the transitions between bands is already over 1 at 0.3 eV, the lowest energy that is looked at, so no onset is given. A clear window, in which it stays under 1 just above the plasmon, is looked for only where the plasmon lies under 5 eV.", "At 633 nm, depending on the polarisation, the reflectance runs from 42 to 52%, a contrast of 9 points by the unrounded values.", "Between 0.5 and 5 eV, a small sphere of it in water absorbs with its most prominent peak at 2.00 eV, where its cross-section for each volume is 12 μm² per μm³ and ε is 0.83 + 10i for the polarisation that absorbs most. By 5 eV that cross-section has risen further, to 64. The sphere's plasmon needs ε₁ near −3.5 and a small ε₂.", "From 1.07 eV to 1.95 eV, ε₁ is negative for one polarisation and positive for another, and that is the widest of several such stretches. But to count as hyperbolic it has to be larger in size than ε₂ in both, and no such range is 0.05 eV wide. Within that stretch it comes nearest at 1.44 eV, where ε is −15 + 17i along b and 14 + 17i at 26° from c."]}, "run_times": {"this_property": ["r²SCAN single point with independent-particle optics (10 atoms, 450 k-points, 106 bands, k·p interpolation between the k-points): 44 s on 16 vCPUs (AMD EPYC)."]}}